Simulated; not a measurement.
{"formula": "BaCuBr4", "space_group": "I-4m2", "property": "band gap", "method": {"name": "HSE06, without phonons or spin–orbit coupling", "program": "dft", "known_error": "In our tests on 44 magnetic insulators of 3d metals, HSE06 missed the measured gap, mostly an edge of absorption, by 0.7 eV on average, and was usually too wide."}, "notes": ["Whether the gap is direct is judged in the zone of the magnetic cell, which is twice as large as the crystal's primitive cell and folds its bands.", "The remaining notes are on the crystal's structure and ground state.", "r²SCAN+rVV10 can choose the wrong magnetic order, or give one to a crystal that really has none."], "values": {"band_gap_eV": 2.13, "gap_type": "indirect", "least_direct_gap_eV": 2.22, "sizes_of_the_largest_moments_within_atomic_spheres_μB": {"Cu": 0.54}}, "structure": {"cell": {"a": 7.373, "c": 7.938}, "sites": [["Ba", "2a", 0, 0, 0], ["Cu", "2c", 0, 0.5, 0.25], ["Br", "8h", 0.2324, 0.7324, 0.25]], "relaxed_in": "r²SCAN+rVV10", "starting_structure": "a calculated one from the Alexandria database"}, "ground_state": {"method": "r²SCAN+rVV10", "program": "dft", "energy_above_hull_meV_per_atom": 124, "band_gap_eV": 0.9, "magnetic_order": "antiferromagnetic"}, "run_times": {"this_property": ["HSE06 single point with band energies (12 atoms, 18 k-points, bands at 5 k-points, spin-polarised): 43 s on 16 vCPUs (Intel Xeon)."]}}